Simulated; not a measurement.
{"fragment": "cyclo[CH(O)CH2CH2CHCHCH2CH2CH]", "formula": "C8H12O", "face": "Rh(100)", "about": "Part of a network of reactions for the thermal atomic layer deposition of Rh on itself. The slab was cut from the crystal at rev-vdW-DF2's lattice (a = 3.811 Å), and is 7.6 Å thick, with its lowest 60% of atoms held. In rev-vdW-DF2 its surface energy is 14% above that of the lowest face that was tried, (111). In rev-vdW-DF2's tests of this slab with Cl, CO and an adatom, a finer k-mesh than the energies' moved an energy of adsorption by up to 0.01 eV (0.6%), a wider cell (where the site was the same) by 0.007 eV (0.4%), and more held layers by 0.02 eV (1.1%), where the percentages are of those energies' mean size.", "method": "Plane-wave PAW DFT. rev-vdW-DF2 made the structures and vibrations, from starts that learned potentials proposed, and r²SCAN+rVV10, optB88-vdW and RPBE are single points on those structures. optB88-vdW is close kin to rev-vdW-DF2, so their agreement shows little, and RPBE has no dispersion, so it binds large fragments too weakly. A star marks what is adsorbed. Each fragment is alone in its cell on a clean face, where a film that grows is crowded and rough. Energies are electronic, with no zero-point energy unless they say so. The slab is Rh80, with its lowest 48 atoms held, in a cell of 1.16 nm² by 25 Å, with a dipole correction. Its k-mesh is 2×2 shifted for structures and 3×3 for energies, which are extrapolated from a Gaussian smearing of 0.2 eV. Each energy had a search for lower electronic states. rev-vdW-DF2's also tested for a magnet, and the other methods have spin only where it found one. Free molecules and solids were relaxed in rev-vdW-DF2 too, in cells and meshes of their own, and each method has one cutoff for them and the slab. Atoms count as bonded within 1.22 times the sum of their covalent radii plus 0.1 Å, and hollows of different stacking aren't told apart. Wavenumbers are with the slab held still, so by the reduced mass the stretch of a bond to one of its atoms is too low, by up to about half where that atom is much the lighter.", "search": "The learned potential PET-MAD relaxed 112 starts, which were made by docking it at random sites. It then tried 96 changes to the lowest. Another learned potential relaxed 144 more starts. DFT relaxed 5 of the proposed structures.", "known_errors": ["Against 9 binding energies of H, O and small molecules on Ru, Rh and Ir, derived from measurements, the mean absolute error was 0.33 eV (29% of the mean size) in rev-vdW-DF2, 0.49 (43%) in r²SCAN+rVV10, 0.33 (29%) in optB88-vdW and 0.29 (25%) in RPBE. In rev-vdW-DF2, all of them were too strong. RPBE's error is mostly that of NH₃ and two alkanes, which it binds too weakly or not at all. In rev-vdW-DF2, 7 differences between them of over 0.2 eV (0.61 on average) were 25% off, and 100% had the right sign. So rev-vdW-DF2 missed our pass mark (0.2 eV and 25%, with differences under 50% off and 85% right in sign). Trends between faces are barely tested. No measured case had a halogen, a precursor or a large ligand, or was on Mo or a compound.", "A random 75 early fragments were searched again, about three times as hard and from another seed. In rev-vdW-DF2 that found a state over 0.1 eV lower (3% of a mean formation energy) in 6 of them, by at most 0.8 eV. The larger ones among them had had about 50 to 65 starts on PET-MAD, where later ones have 112."], "first_starts_that_became_something_else_on_PET-MAD": {"cyclo[C(O)CH2CH2CHCHCH2CH2CH]* + H*": 12, "cyclo[CCH2CH2CHCH(O)CH2CH2CH]* + H*": 8, "[CH]1[CH][CH2][CH2][CH]2[O][CH]2[CH2][CH2]1*": 5, "cyclo[C(O)CH2CH2CH2CHCHCH2CH2]*": 3, "others": 25}, "formation_energy_eV": {"reaction": "H2O(g) + 8 CH4(g) → cyclo[CH(O)CH2CH2CHCHCH2CH2CH]* + 11 H2(g)", "rev-vdW-DF2": 6.4, "r²SCAN+rVV10": 6.84, "optB88-vdW": 6.43, "RPBE": 10.07, "range": "3.67 eV, 49% of their mean size (0.44 eV without RPBE)", "signs": "agree"}, "in_rev-vdW-DF2": {"bonded": "O to 2 Rh; C to 2 Rh (×2); H to 1 Rh (×2); C to 1 Rh", "bonds_to_the_slab_Å": {"O1–Rh(s)": [2.06, 2.11], "C4–Rh(s)": [2.15, 2.25], "H5–Rh(s)": [1.75], "C12–Rh(s)": [2.18], "C14–Rh(s)": [2.14, 2.36], "H15–Rh(s)": [1.83]}, "own_bonds_Å": {"O1–C2": 1.43, "C2–C4": 1.53, "C4–H5": 1.21, "C4–C6": 1.53, "C6–C9": 1.53, "C9–C12": 1.51, "C12–C14": 1.44, "C14–H15": 1.17, "C14–C16": 1.52, "C2–C19": 1.53, "C16–C19": 1.53}, "bader_charge_e": -0.66, "bader_charges_e": {"O1": -0.96, "C2": 0.51, "C4": -0.18, "C6": 0.04, "C9": 0.05, "C12": -0.1, "C14": -0.16, "C16": 0.04, "C19": 0.04}, "work_function_eV": {"clean": 5.37, "with_it": 4.25}, "d_band_centre_of_the_bonded_atoms_when_clean_eV": -1.69, "largest_move_of_a_slab_atom_Å": 0.45, "wavenumbers_cm-1": "87 108 115 186 188 224 247 280 298 315 365 407 420 464 478 588 631 680 727 767 795 828 850 864 875 907 954 992 1007 1029 1035 1095 1101 1173 1182 1191 1211 1249 1265 1271 1283 1299 1310 1315 1335 1386 1400 1407 1417 1444 1573 1812 2174 2764 2805 2812 2873 2890 2907 2925 2949 2978 2984", "poses_and_their_eV_above_it_on_the_structures_mesh": [["O to 2 Rh; C to 2 Rh (×2); H to 1 Rh (×2); C to 1 Rh", 0.0], ["O to 2 Rh; C to 1 Rh; C to 2 Rh (×2); H to 1 Rh (×2)", 0.04], ["O to 2 Rh; C to 1 Rh (×3)", 0.2], ["O to 2 Rh; C to 2 Rh (×3); H to 1 Rh (×3)", 0.24]], "structure_Å": "O1 0.00 0.00 1.61; C2 0.01 1.06 2.57; H3 0.87 0.83 3.24; C4 0.30 2.41 1.91; H5 1.46 2.20 1.67; C6 0.40 3.58 2.91; H7 0.94 3.26 3.82; H8 1.01 4.37 2.43; C9 -0.97 4.18 3.24; H10 -1.37 3.77 4.19; H11 -0.87 5.26 3.39; C12 -1.98 3.92 2.15; H13 -2.61 4.81 1.90; C14 -2.69 2.67 1.99; H15 -3.83 2.88 1.84; C16 -2.59 1.43 2.86; H17 -3.31 1.54 3.70; H18 -2.98 0.59 2.26; C19 -1.23 1.04 3.46; H20 -1.33 0.02 3.86; H21 -1.00 1.68 4.33; Rh(s) -1.36 0.02 0.06; Rh(s) 1.44 -0.03 0.07; Rh(s) -1.22 2.80 0.44; Rh(s) 1.46 2.75 0.01; Rh(s) -4.02 2.69 0.04"}, "run_times": ["a search for a fragment's poses with the learned potential PET-MAD (101 atoms): 668 s on 16 vCPUs (AMD EPYC).", "relaxations with a learned potential, and not DFT (101 atoms): 33 s on one shared H100.", "rev-vdW-DF2 relaxation of a slab, 6 runs (80 to 101 atoms): 67 to 390 s each on 16 vCPUs (AMD EPYC, Intel Xeon).", "rev-vdW-DF2 single point on a slab, with a search for lower electronic states, 3 runs (80 to 101 atoms): 36 to 534 s each on 16 vCPUs (AMD EPYC).", "r²SCAN+rVV10 single point on a slab, with a search for lower electronic states, 2 runs (80 to 101 atoms): 157 to 260 s each on 16 vCPUs (AMD EPYC).", "optB88-vdW single point on a slab, with a search for lower electronic states, 2 runs (80 to 101 atoms): 77 to 129 s each on 16 vCPUs (AMD EPYC, Intel Xeon).", "RPBE single point on a slab, with a search for lower electronic states, 2 runs (80 to 101 atoms): 60 to 153 s each on 16 vCPUs (AMD EPYC, Intel Xeon).", "rev-vdW-DF2 force constants of an adsorbate by finite differences in the DFT code, 4 runs (101 atoms): 674 to 1,072 s each on 16 vCPUs (AMD EPYC, Intel Xeon)."]}